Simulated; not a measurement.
{"series": "Guests making the same hops into vacancies of amorphous Ta₄N₅, in which only the guest changes", "guest": "Mg", "host": "amorphous Ta₄N₅", "what": "One Mg atom on a site of Ta, hopping into a vacancy of that site's element beside it. A real glass needn't diffuse by vacancies, which can close up, above all when it's warm.", "method": "Plane-wave PAW DFT in our DFT code, in neutral cells at the host's own lattice, with a Gaussian smearing of 0.1 eV and no vibrational terms. r²SCAN relaxed the atoms to about 0.025 eV/Å, and ran climbing-image elastic bands to 0.06, at the one k-point (¼, ¼, ¼) and without the program's default test that a top has only one unstable direction. Its energies are single points with a search for lower electronic states, on a shifted 2×2×2 mesh, with a smooth cutoff centred on 510 eV, and are extrapolated to no smearing. PBEsol and RPBE have the same structures, scaled to the host's volume in that functional, with no relaxation or search of their own, so a very low barrier can come out negative. They start from r²SCAN's state, or for a foreign guest from V to Ni afresh, with a moment on it.", "search": "The learned potential PET-MAD-S 1.6 tried 24 random vacancies, each with up to three of its nearest like atoms. 24 stayed open at both ends of a hop with a barrier, and each took its easiest such hop. r²SCAN ran 12 of them for the host's own atom, and these are among those that it confirmed. So they aren't a fair sample of all its sites, and probably favour that atom over a guest. A guest starts from that atom's band. The potential also relaxed three bowed paths for it, and r²SCAN ran the lowest that went another way, if that was about as low. Other neighbours' hops, and the vacancy's way back round the guest, weren't tried.", "definitions": "The substitution energy is that of exchanging a host atom for the guest, with both elements as reservoirs. It and the binding count from any lower state to which the host relaxed once its atom was put back (host_settled_by_eV). A vacancy's formation energy is against its own element too. The binding is positive where the guest makes the vacancy cheaper to form. The barrier is the path's top over its start. The activation over the host's own atom is the guest's barrier, less that atom's on the same hop and less the binding. An element's reference is its crystal, relaxed in each functional: hexagonal close-packed Mg; body-centred cubic Ta. A rate is (kT/h) exp(−barrier/kT), with that prefactor assumed, for a guest that is already at the start. It ignores the hop back, and so is no rate of diffusion. Neighbours lie within 0.45 Å of the sum of the two covalent radii. Charges and volumes are Bader's, and are null where the program warned of unstable basins at or beside the guest, and for Be, whose charges proved erratic. Moments are Hirshfeld's, and in a host that is otherwise no magnet a small one on the cell alone may be an artefact. atoms_near lists those within 3.6 Å of the guest, by their x, y and z from it in Å. band is at the one k-point, and gives each image's distance of the guest from its start in Å, and its energy in eV. Of the other bands, an unfinished one was usually stopped as too high, so its top is no saddle, and one to no well ends under 0.05 eV below its top. band's_warnings are the program's own codes. estimated_change_at_a_relaxed_volume_eV comes from the pressures and the bulk modulus, and isn't included in any value.", "lab_check": "This sort of host hasn't been checked. In metallic glasses, changes between guests in the main method's mean activation over the host's own atom missed those in measured activation energies of diffusion by 105% of their size.", "known_errors": "Sites differ, and one guest's barriers in one host scatter by a median 60% of their mean. A missed path leaves a barrier too high. Twice as many bowed paths from another seed moved 48 barriers by a mean of 0.000 eV (0.0% of their mean size). Going from the one k-point to the mesh moved 1309 barriers of voids and vacancies by a mean of 0.05 eV (5% of their mean size), and a 3×3×3 mesh then moved 16 voids' barriers by a mean of 0.02 eV (1% of their mean size). VASP's r²SCAN, on the same structures, differed from 23 barriers by a mean of 0.005 eV (0.5% of their mean size). The test of a top's order left 13 voids' barriers unchanged, 12 of them in metallic glasses. Three more, in trial cells of nitrides, gave no comparison, as the repeat found a lower start. No larger cell was tried.", "the_host": {"cells": "3 periodic cells with no surface, chosen from four or five for a low energy and no strong Bragg peak, though so small a cell can be partly ordered or demixed. Learned potentials quenched them from the melt (NEP89, under 1 GPa, at about 600 K/ps), with springs to keep hot anions from pairing. The learned PET-MAD-S 1.6 annealed each briefly and kept whichever of 330 or more local disturbances, swaps of unlike atoms among them, lowered it, and r²SCAN relaxed it to about zero stress. Such a glass can still settle further, and a deposited film can be more porous, less pure or crystalline.", "atoms_in_a_cell": {"N": 65, "Ta": 52}, "in_r²SCAN_without_spin": {"density_g_cm3": 12.26, "one_cell's_rough_bulk_modulus_GPa": 240, "states_at_the_Fermi_level_per_eV_and_atom": 0.22, "mean_Bader_charges_e": {"N": -1.66, "Ta": 2.08}}}, "over_the_hops": {"on_Ta_sites": {"substitution_energy_eV": {"count": 4, "mean": {"r²SCAN": 0.11, "PBEsol": 0.47, "RPBE": 0.17}, "r²SCAN's_range": [-0.91, 0.57], "r²SCAN's_standard_error": 0.35, "methods'_agreement_beyond_0.05_eV": {"on_each_member's_sign": {"agree": 4, "disagree": 0}, "on_each_pair's_order": {"agree": 5, "disagree": 0, "too_close_to_tell": 1}}}, "binding_to_the_vacancy_eV": {"count": 2, "mean": {"r²SCAN": -0.19, "PBEsol": -0.3, "RPBE": -0.21}, "r²SCAN's_range": [-0.37, -0.01], "r²SCAN's_standard_error": 0.18, "methods'_agreement_beyond_0.05_eV": {"on_each_member's_sign": {"agree": 1, "disagree": 0, "too_close_to_tell": 1}, "on_each_pair's_order": {"agree": 1, "disagree": 0}}}, "barrier_eV": {"count": 2, "mean": {"r²SCAN": 0.41, "PBEsol": 0.4, "RPBE": 0.3}, "r²SCAN's_range": [0.17, 0.66], "r²SCAN's_standard_error": 0.24, "methods'_agreement_beyond_0.05_eV": {"on_each_member's_sign": {"agree": 2, "disagree": 0}, "on_each_pair's_order": {"agree": 1, "disagree": 0}}}, "activation_over_the_host's_own_atom_eV": {"count": 2, "mean": {"r²SCAN": -0.76, "PBEsol": -0.74, "RPBE": -0.8}, "r²SCAN's_range": [-1.16, -0.36], "r²SCAN's_standard_error": 0.4, "methods'_agreement_beyond_0.05_eV": {"on_each_member's_sign": {"agree": 2, "disagree": 0}, "on_each_pair's_order": {"agree": 1, "disagree": 0}}}}}, "hops": [{"hop": 1, "cell": 1, "between_sites_of": "Ta", "doubts": ["Some of these results are doubtful; see the notes after them."], "barrier_eV": {"r²SCAN": 0.17, "PBEsol": 0.2, "RPBE": 0.18}, "end_over_start_eV": {"r²SCAN": 0.07, "PBEsol": 0.07, "RPBE": 0.08}, "substitution_energy_eV": {"r²SCAN": 0.22, "PBEsol": 0.63, "RPBE": 0.25}, "binding_to_the_vacancy_eV": {"r²SCAN": -0.01, "PBEsol": -0.09, "RPBE": -0.09}, "activation_over_the_host's_own_atom_eV": {"r²SCAN": -1.16, "PBEsol": -1.2, "RPBE": -1.08}, "barrier_of_the_host's_own_atom_eV": {"r²SCAN": 1.34, "PBEsol": 1.49, "RPBE": 1.34}, "vacancy's_formation_energy_with_no_guest_eV": {"PBEsol": 1.95, "RPBE": 0.97}, "log10_of_the_hop's_rate_per_s": {"100 °C": {"r²SCAN": 10.6, "PBEsol": 10.2, "RPBE": 10.5, "spread": 0.4}, "400 °C": {"r²SCAN": 11.9, "PBEsol": 11.7, "RPBE": 11.8, "spread": 0.2}}, "in_r²SCAN": {"with_no_vacancy": {"distance_from_the_site_Å": 0.1, "neighbours": {"N": {"count": 6, "shortest_Å": 2.08, "mean_Å": 2.22}, "Ta": {"count": 8, "shortest_Å": 2.88, "mean_Å": 3.18}}, "charge_e": 1.73, "volume_Å³": 4.8, "moment_μB": 0.0}, "at_the_start": {"neighbours": {"N": {"count": 5, "shortest_Å": 1.99, "mean_Å": 2.22}, "Ta": {"count": 7, "shortest_Å": 2.99, "mean_Å": 3.27}}, "charge_e": 1.73, "volume_Å³": 5.2, "moment_μB": 0.0, "atoms_near": "N -1.20 1.36 -0.81; N -0.18 -1.27 1.66; N 0.49 1.45 1.59; N 1.76 1.25 -0.95; N -0.61 -2.13 -0.96; N 2.00 -1.60 -0.56; Ta 0.67 -2.85 0.61; Ta 0.78 0.09 2.99; Ta 0.18 2.82 -1.38; N -0.04 -0.43 -3.17; Ta 2.27 2.17 0.89; Ta 1.24 -1.92 -2.40; Ta -1.59 1.13 -2.94; Ta 1.48 1.07 -3.03"}, "at_the_top": {"neighbours": {"N": {"count": 4, "shortest_Å": 1.95, "mean_Å": 2.19}, "Ta": {"count": 7, "shortest_Å": 3.0, "mean_Å": 3.34}}, "charge_e": 1.73, "volume_Å³": 5.6, "moment_μB": 0.0, "atoms_near": "N -0.15 1.62 -1.07; N 0.86 -1.11 1.51; N 0.42 -1.88 -1.13; N -1.83 0.11 1.72; N 1.53 1.69 1.38; N -2.48 -1.59 -0.09; Ta -0.87 -1.30 2.57; Ta 1.78 -2.56 0.38; N -1.90 -0.26 -2.65; Ta -1.03 -3.13 -0.37; Ta 1.89 0.31 2.73; N -1.20 2.94 1.28; Ta -0.51 1.36 -3.17; N -3.06 1.63 -0.37; N 3.14 -1.39 -0.79; Ta -1.29 1.71 2.80; N 1.04 -0.21 -3.38; Ta -0.47 -1.73 -3.06; N 2.92 1.61 -1.22; Ta -1.65 3.01 -0.97"}, "moving_most_across_the_top": "the guest", "at_the_end": {"neighbours": {"N": {"count": 5, "shortest_Å": 1.99, "mean_Å": 2.23}, "Ta": {"count": 8, "shortest_Å": 2.96, "mean_Å": 3.29}}, "charge_e": 1.74, "volume_Å³": 5.2, "moment_μB": 0.0}, "jump_Å": 1.74, "neighbours_left_behind": 7, "other_atoms_that_moved_over_1_Å": [], "band": [[0.0, 0.0], [0.3, 0.06], [0.9, 0.18], [1.1, 0.2], [1.5, 0.16], [1.6, 0.14], [1.7, 0.11], [1.7, 0.09]], "moved_with_spin": false, "rise_in_the_cell's_pressure_from_start_to_top_GPa": 0.1, "estimated_change_at_a_relaxed_volume_eV": {"barrier": 0.0}}, "notes_on_the_results": {"doubts": ["At the start, a host atom lies over 1 Å from its place in the hop of the host's own atom."]}}, {"hop": 2, "cell": 1, "between_sites_of": "Ta", "no_barrier": "From both sites the guest relaxed to within 1 Å of one place, so it makes no hop between them.", "no_binding": "The guest's places with and without the vacancy are 3.0 Å apart, so the difference between two sites would count as binding.", "doubts": ["At the start, the guest lies over 1 Å from its place in the hop of the host's own atom."], "substitution_energy_eV": {"r²SCAN": 0.57, "PBEsol": 0.9, "RPBE": 0.54}, "barrier_of_the_host's_own_atom_eV": {"r²SCAN": 0.24, "PBEsol": 0.23, "RPBE": 0.36}, "vacancy's_formation_energy_with_no_guest_eV": {"r²SCAN": 3.36, "PBEsol": 3.97, "RPBE": 2.84}, "in_r²SCAN": {"with_no_vacancy": {"distance_from_the_site_Å": 0.1, "neighbours": {"N": {"count": 5, "shortest_Å": 2.14, "mean_Å": 2.28}, "Ta": {"count": 7, "shortest_Å": 2.88, "mean_Å": 3.14}}, "charge_e": 1.69, "volume_Å³": 5.3, "moment_μB": 0.0}, "at_the_start": {"neighbours": {"N": {"count": 4, "shortest_Å": 2.02, "mean_Å": 2.06}, "Ta": {"count": 8, "shortest_Å": 3.13, "mean_Å": 3.36}}, "charge_e": 1.73, "volume_Å³": 5.1, "moment_μB": 0.0, "atoms_near": "N -0.83 1.01 1.54; N 0.07 0.58 -1.97; N -0.68 -1.96 0.02; N 2.05 -0.04 0.46; N 1.14 2.51 -0.03; Ta 0.55 2.49 1.82; N -2.61 1.43 -1.01; Ta -1.72 0.90 -2.65; N 0.86 -1.62 2.81; Ta -0.63 -0.17 3.30; Ta 1.66 0.24 -2.93; Ta 2.30 -0.09 2.49; Ta -1.19 -2.51 -1.98; Ta 2.95 1.70 -0.31; Ta 0.58 -3.44 0.23"}}}, {"hop": 3, "cell": 3, "between_sites_of": "Ta", "no_barrier": "From both sites the guest relaxed to within 1 Å of one place, so it makes no hop between them.", "no_binding": "The guest's places with and without the vacancy are 2.1 Å apart, so the difference between two sites would count as binding.", "doubts": ["At the start, the guest lies over 1 Å from its place in the hop of the host's own atom."], "substitution_energy_eV": {"r²SCAN": 0.54, "PBEsol": 0.89, "RPBE": 0.62}, "barrier_of_the_host's_own_atom_eV": {"r²SCAN": 0.69, "PBEsol": 0.67, "RPBE": 0.8}, "vacancy's_formation_energy_with_no_guest_eV": {"r²SCAN": 1.88, "PBEsol": 2.37, "RPBE": 1.44}, "in_r²SCAN": {"with_no_vacancy": {"distance_from_the_site_Å": 0.1, "neighbours": {"N": {"count": 5, "shortest_Å": 2.04, "mean_Å": 2.14}, "Ta": {"count": 7, "shortest_Å": 2.88, "mean_Å": 3.07}}, "charge_e": 1.7, "volume_Å³": 4.8, "moment_μB": 0.0}, "at_the_start": {"neighbours": {"N": {"count": 5, "shortest_Å": 2.0, "mean_Å": 2.13}, "Ta": {"count": 6, "shortest_Å": 3.06, "mean_Å": 3.25}}, "charge_e": 1.73, "volume_Å³": 5.0, "moment_μB": 0.0, "atoms_near": "N -0.45 0.17 -1.94; N -0.49 -1.19 1.54; N 0.88 1.83 0.12; N 1.34 -1.52 -0.95; N -1.73 1.12 1.14; Ta 0.15 -1.50 -2.67; N 2.79 -0.14 1.29; Ta -1.24 -0.02 2.83; Ta -0.52 2.63 1.62; Ta 0.32 3.15 -1.15; Ta 3.21 -0.92 -0.54; Ta -1.54 -2.76 1.35; Ta 2.35 2.16 1.59"}}}, {"hop": 4, "cell": 3, "between_sites_of": "Ta", "barrier_eV": {"r²SCAN": 0.66, "PBEsol": 0.61, "RPBE": 0.43}, "end_over_start_eV": {"r²SCAN": -0.64, "PBEsol": -0.77, "RPBE": -0.69}, "substitution_energy_eV": {"r²SCAN": -0.91, "PBEsol": -0.54, "RPBE": -0.71}, "binding_to_the_vacancy_eV": {"r²SCAN": -0.37, "PBEsol": -0.51, "RPBE": -0.33}, "activation_over_the_host's_own_atom_eV": {"r²SCAN": -0.36, "PBEsol": -0.27, "RPBE": -0.52}, "barrier_of_the_host's_own_atom_eV": {"r²SCAN": 1.38, "PBEsol": 1.4, "RPBE": 1.28}, "vacancy's_formation_energy_with_no_guest_eV": {"r²SCAN": 1.38, "PBEsol": 1.85, "RPBE": 1.02}, "log10_of_the_hop's_rate_per_s": {"100 °C": {"r²SCAN": 4.0, "PBEsol": 4.7, "RPBE": 7.0, "spread": 3.0}, "400 °C": {"r²SCAN": 8.2, "PBEsol": 8.6, "RPBE": 9.9, "spread": 1.7}}, "in_r²SCAN": {"with_no_vacancy": {"distance_from_the_site_Å": 0.4, "neighbours": {"N": {"count": 5, "shortest_Å": 2.0, "mean_Å": 2.18}, "Ta": {"count": 7, "shortest_Å": 2.91, "mean_Å": 3.11}}, "charge_e": 1.72, "volume_Å³": 5.1, "moment_μB": 0.0}, "at_the_start": {"neighbours": {"N": {"count": 5, "shortest_Å": 2.03, "mean_Å": 2.17}, "Ta": {"count": 6, "shortest_Å": 2.83, "mean_Å": 3.03}}, "charge_e": 1.72, "volume_Å³": 5.0, "moment_μB": 0.0, "atoms_near": "N 1.78 -0.41 0.88; N -1.98 -0.47 -0.43; N 1.26 1.55 -0.68; N -0.81 0.46 2.10; N 0.55 -0.70 -2.17; N -0.40 -2.02 1.66; Ta 2.51 -0.17 -1.30; Ta -2.59 0.89 1.08; Ta 0.96 -0.36 2.85; Ta -1.64 -2.56 0.18; Ta -1.52 -0.71 -2.62; Ta 2.56 1.59 1.07; N -0.06 -3.19 -0.95; N -1.57 2.84 1.07"}, "at_the_top": {"neighbours": {"N": {"count": 4, "shortest_Å": 1.94, "mean_Å": 2.07}, "Ta": {"count": 6, "shortest_Å": 2.69, "mean_Å": 3.05}}, "charge_e": 1.71, "volume_Å³": 5.1, "moment_μB": 0.0, "atoms_near": "N 1.34 1.04 0.94; N -0.95 -0.66 1.65; N -0.63 -1.65 -1.03; N 0.13 0.70 -2.18; Ta -2.38 -1.25 0.18; Ta 2.08 1.33 -1.34; N 2.32 -0.72 -1.47; N -2.61 1.08 -0.51; Ta 0.72 -1.38 -2.51; Ta 0.52 1.09 2.89; Ta -1.86 0.63 -2.49; N -1.27 1.87 2.26; N 0.98 2.99 -0.77; N 1.36 -2.63 1.76; Ta 3.08 0.27 1.71; N 1.75 -0.56 3.07; Ta -0.03 -1.85 3.08"}, "moving_most_across_the_top": "the guest", "at_the_end": {"neighbours": {"N": {"count": 5, "shortest_Å": 2.05, "mean_Å": 2.11}, "Ta": {"count": 6, "shortest_Å": 2.91, "mean_Å": 3.04}}, "charge_e": 1.72, "volume_Å³": 4.8, "moment_μB": 0.0}, "jump_Å": 2.81, "neighbours_left_behind": 7, "other_atoms_that_moved_over_1_Å": [], "band": [[0.0, 0.0], [0.3, 0.16], [0.7, 0.39], [1.0, 0.61], [1.5, 0.74], [2.0, 0.47], [2.6, -0.39], [2.8, -0.62]], "moved_with_spin": false, "rise_in_the_cell's_pressure_from_start_to_top_GPa": 1.27, "estimated_change_at_a_relaxed_volume_eV": {"barrier": -0.03}}}], "run_times": ["r²SCAN relaxations and elastic bands in our DFT code, for a hop into a vacancy, 8 runs (116 atoms): 17 to 61 s each on one H200.", "searches for lower electronic states, and single points in r²SCAN, PBEsol and RPBE, in our DFT code, 13 runs (116 to 117 atoms): 40 to 170 s each on one H200.", "a search for paths on the learned potential PET-MAD-S 1.6, 4 runs (116 atoms): 79 to 626 s each on 4 vCPUs (AMD EPYC).", "r²SCAN relaxations in our DFT code, of a guest on the host's site, 4 runs (117 atoms): 243 to 284 s each on 8 vCPUs (AMD EPYC).", "r²SCAN relaxation of an element's crystal in our DFT code, 2 runs (1 to 2 atoms): 7 to 11 s each on 8 vCPUs (AMD EPYC).", "PBEsol relaxation of an element's crystal in our DFT code, 2 runs (1 to 2 atoms): 6 to 8 s each on 8 vCPUs (AMD EPYC).", "RPBE relaxation of an element's crystal in our DFT code, 2 runs (1 to 2 atoms): 7 to 9 s each on 8 vCPUs (AMD EPYC).", "searches for lower electronic states, and single points in r²SCAN, PBEsol and RPBE, in our DFT code, 2 runs (117 atoms): 46 to 49 s each on one H100."]}